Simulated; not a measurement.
{"formula": "Pr2Ti2O5S2", "space_group": "I4/mmm", "property": "orbital make-up of the electronic states", "method": {"name": "r²SCAN, with Löwdin's projections of the states", "program": "our DFT code", "known_error": "In our tests on 61 crystals, our DFT code and VASP agreed within 0.05 eV on a centre and 1 point on a share nine times in ten, but another choice of orbitals often changes a share by 10 to 60% of itself, and typically moves a centre by 0.1 eV, or by 0.3 for an early metal's d and 0.7 for a metal's p."}, "notes": ["Our DFT code projects the states on free atoms' orbitals, made orthogonal by Löwdin's method, and our own script averages over energy, so counts and shares are approximate.", "A shell's centre is the mean energy of the middle 80% of its filled states, over all its element's atoms, and its marks are the means around their 10% and 90% points. Its count includes its share of the bonds, so a formally empty shell has one too.", "What a shell has below the lowest energy that is counted, as in the 2s bands of N, O and F, is left out, so its count can be short.", "Energies are from the valence-band top, and states are counted down to −12 eV. A shell may have gaps between its marks, so its centre is a mean and needn't be a level. Weight in a distant band can pull a mark far out, and the centre too.", "The shares of the highest filled and the lowest empty state are means over any states that are degenerate with them. Those within 0.3 eV can differ, since a flatter band nearby can outweigh that state.", "The rest of the states lies in shells that aren't named, such as most elements' outer s, or in no orbital, as between the atoms. Most metals' empty p shells aren't projected on, so their neighbours' counts and shares take in part of that weight.", "The d shell of Pr is wide enough to take in part of the neighbours' states, so its weight in the filled states can be too high.", "The remaining notes are on the crystal's structure and ground state.", "Pr is calculated as trivalent, with its 4f electrons held in the core, so their moment and levels are left out. Its PAW file is pslibrary's, regenerated with an added f projector that was set by agreement with VASP.", "Pr's filled 4f level can really lie above the anions' bands, and narrow the gap greatly.", "The gap in r²SCAN is typically 20 to 30% too narrow, by our tests."], "values": {"filled_shells": {"Pr 5d": {"electrons_per_atom": 1.6, "centre_eV": -3.29, "lower_mark_eV": -9.2, "upper_mark_eV": -1.1}, "Ti 3d": {"electrons_per_atom": 2.0, "centre_eV": -4.51, "lower_mark_eV": -5.4, "upper_mark_eV": -2.8}, "O 2p": {"electrons_per_atom": 4.9, "centre_eV": -3.68, "lower_mark_eV": -5.2, "upper_mark_eV": -1.9}, "S 3p": {"electrons_per_atom": 4.7, "centre_eV": -1.58, "lower_mark_eV": -3.3, "upper_mark_eV": -0.6}}, "shares_within_0.3_eV_of_the_valence_band_top_percent": {"S 3p": 80, "O 2p": 11, "Pr 5d": 3, "Ti 3d": 1, "the rest": 5}, "shares_within_0.3_eV_of_the_conduction_band_bottom_percent": {"Ti 3d": 94, "O 2p": 3, "Pr 5d": 3}, "shares_of_the_highest_filled_state_percent": {"S 3p": 89, "O 2p": 6, "Pr 5d": 2, "the rest": 3}, "shares_of_the_lowest_empty_state_percent": {"Ti 3d": 97, "Pr 5d": 3}}, "structure": {"cell": {"a": 3.866, "c": 23.421}, "sites": [["Pr", "4e", 0, 0, 0.3351], ["Ti", "4e", 0, 0, 0.0765], ["O", "2a", 0, 0, 0], ["O", "8g", 0, 0.5, 0.0949], ["S", "4e", 0, 0, 0.2029]], "relaxed_in": "r²SCAN", "starting_structure": "a measured one from the Crystallography Open Database"}, "ground_state": {"method": "r²SCAN", "program": "our DFT code", "energy_above_hull_meV_per_atom": 0, "magnetic_order_without_4f_moments": "none"}, "run_times": {"this_property": ["Our DFT code, r²SCAN single point with density of states (11 atoms, 7×7×7 k-mesh, 15×15×15 k-mesh for the density of states): 22 s on 16 vCPUs (AMD EPYC)."]}}